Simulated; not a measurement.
{"formula": "Ba3AgAu2", "space_group": "Cmmm", "property": "Bader charges", "method": {"name": "r²SCAN, with Bader's analysis of the density", "program": "our DFT code", "known_error": "In our tests on over 100 crystals, our DFT code's and VASP's mean charges of an element differed by 0.01 e in the median, and by about 0.3 e at most, in perchlorates, where our DFT code's match a calculation with all the electrons."}, "notes": ["A Bader charge is not an oxidation state: in a salt it's usually smaller, and in an alloy it also counts how the atoms share the space.", "Our own script averages the atoms' charges, and gives any maximum of the density on a bond between two like atoms of a non-metal or metalloid to those atoms.", "Electrons between the atoms, as in an electride, count as an atom's unless the density has a maximum there.", "The values leave out spin–orbit coupling."], "values": {"mean_charges_e": {"Ba": 1.2, "Ag": -1.01, "Au": -1.29}, "mean_basin_volumes_Å3": {"Ba": 28.1, "Ag": 35.2, "Au": 37.0}}, "structure": {"cell": {"a": 5.675, "b": 17.011, "c": 4.011}, "sites": [["Ba", "2a", 0, 0, 0], ["Ba", "4i", 0, 0.3284, 0], ["Ag", "2c", 0.5, 0, 0.5], ["Au", "4j", 0, 0.1626, 0.5]], "relaxed_in": "r²SCAN", "starting_structure": "a calculated one from the Alexandria database"}, "ground_state": {"method": "r²SCAN", "program": "our DFT code", "energy_above_hull_meV_per_atom": 33, "magnetic_order": "none"}, "run_times": {"this_property": ["Our DFT code, r²SCAN single point with Bader charges (6 atoms, 432 k-points): 21 s on 4 vCPUs (AMD EPYC)."]}}